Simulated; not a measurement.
{"formula": "Y5Co4Si10", "space_group": "P4/mbm", "property": "electric field gradients and quadrupole couplings", "method": {"name": "r²SCAN", "program": "dft", "known_error": "In our tests on 74 crystals, 83 quadrupole couplings of various elements lay typically 10% from the measured ones, and within 25% four times in five, though small ones can be far off."}, "notes": ["The gradients are for atoms at rest. Vzz is the tensor's principal value of largest size. A coupling is the size of eQVzz/h, for the isotope's tabulated quadrupole moment Q (Stone, IAEA, INDC(NDS)-0833, 2021). A site's number counts its element's sites in the structure's order.", "The remaining notes are on the crystal's structure and ground state.", "r²SCAN puts the magnetic metals Cr, Fe and Co too low in energy beside many of their compounds, so one that has been made can seem unstable, most of all where that element is among its competing phases."], "caution": "Some of these results are doubtful; see the notes after them.", "structure": {"cell": {"a": 12.38, "c": 4.063}, "sites": [["Y", "2a", 0, 0, 0], ["Y", "4h", 0.1099, 0.6099, 0.5], ["Y", "4h", 0.3206, 0.8206, 0.5], ["Co", "8i", 0.0255, 0.2436, 0], ["Si", "4g", 0.4313, 0.9313, 0], ["Si", "8i", 0.1519, 0.8014, 0], ["Si", "8j", -0.0055, 0.1701, 0.5]], "relaxed_in": "r²SCAN", "starting_structure": "a guess, made by putting other elements into a known structure and scaling its cell"}, "values": {"sites": {"Y1": {"Vzz_1e21_V_per_m2": 3.15, "asymmetry": 0.0}, "Y2": {"Vzz_1e21_V_per_m2": -2.8, "asymmetry": 0.36}, "Y3": {"Vzz_1e21_V_per_m2": 3.01, "asymmetry": 0.23}, "Co": {"Vzz_1e21_V_per_m2": 2.09, "asymmetry": 0.09, "Vzz_axis": "at right angles to c (towards a neighbouring Si)", "isotope": "59Co", "quadrupole_coupling_size_MHz": 21.2, "highest_NQR_line_MHz": 4.54}, "Si1": {"Vzz_1e21_V_per_m2": 1.34, "asymmetry": 0.98}, "Si2": {"Vzz_1e21_V_per_m2": -4.88, "asymmetry": 0.17}, "Si3": {"Vzz_1e21_V_per_m2": 7.19, "asymmetry": 0.23}}}, "ground_state": {"method": "r²SCAN", "program": "dft", "energy_above_hull_meV_per_atom": 60, "magnetic_order": "none"}, "notes_on_the_results": {"notes": ["At Co, a coarser mesh of k-points changes the gradient by 6%.", "Among the atoms of Co, Vzz lies along 4 different directions.", "By Löwdin's projections, Co's d orbitals hold 8.04 electrons, and dxy + dx²−y² − (dxz + dyz)/2 − dz² is +0.05, with z along the axis of Vzz. These counts move charge from anions to cations, so they compare only between sites with like neighbours, and to about 0.03 electron. A positive imbalance makes Vzz more positive, but uneven p orbitals, which aren't counted, often outweigh it.", "At Y1, Y2, Y3, Si1, Si2 and Si3, a coarser mesh of k-points may change the gradient by up to a quarter, or by 0.04 × 10²¹ V/m² where it is small.", "Where the asymmetry is near 1, Vzz's sign and axis say little."]}, "run_times": {"this_property": ["r²SCAN single point with electric field gradients, 2 runs (38 atoms): 34 s (80 k-points) and 39 s (162 k-points) on 16 vCPUs (Intel Xeon).", "r²SCAN single point (38 atoms, 144 k-points): 57 s on 16 vCPUs (Intel Xeon).", "Together these used 35 vCPU-minutes."]}}